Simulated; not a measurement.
{"material": "amorphous SiO₂/largely crystalline HfO₂ with an oxide layer of 75% Ag and 25% Mo", "family": "dipole layers between amorphous silica and largely crystalline hafnia", "design": {"dopant": "Mo", "codopant": "Ag", "share": 75}, "added_cations_1e14_per_cm2": {"Ag": 5.44, "Mo": 1.81}, "method": "Learned potentials made this structure. NEP89 quenched the two films, and PET-MAD relaxed them, and then, with every mass set to 25 u, melted the middle of the stack at 5000 K, held it at 3200 K for 4.5 ps, cooled it to 1400 K in 9 ps and then to 100 K, and relaxed it. r²SCAN at 500 eV (PAW, Γ point, dipole correction) then relaxed it for up to 12 steps, towards 0.12 eV/Å. Atoms tagged 0 stayed where the potentials put them, and those tagged 2 moved as one body. The undoped stacks' and crystalline oxides' values were calculated beforehand in the DFT code, with the same PAW files. A threshold shift is the vacuum step of a blank, which is the same stack with a layer of HfO₂, less this stack's.", "check_against_measurements": "This method missed its check: for six elements, differences between mean shifts were 0.32 V off, where 0.25 was allowed and predicting no change gives 0.44. That supports a large change's direction, and not its size. The other quantities are unchecked. No measured shift was compared for Ag. No measured shift was compared for Mo.", "limits": "There is no silicon channel, gate metal or fixed charge, and the layer was put at the interface by hand. The potentials have no explicit long-range electrostatics. PET-MAD's energies favour large dipoles more than r²SCAN's do, so it probably exaggerates differences between layers. The slab's free faces can set its gap. The melt's height is fixed by an assumed volume for each oxide, which the added thickness mostly repeats.", "note": "This is one small glass. Its step scatters from glass to glass by 0.6 to 1.2 V, depending on the layer, so only the mean of many is a prediction. A state's shares are as the DFT code divides it among the atoms, and another division would give other shares.", "zero_of_the_shifts": "The blank only adds HfO₂ to HfO₂, which should shift nothing, yet its vacuum step lies 0.26 ± 0.05 V from that of the stack with no layer, for an unknown cause. So the zero of these shifts is unsure by about that much, and those from the blank were mostly more negative than the measured ones.", "threshold_shift_of_all_cells_V": {"mean": -0.892, "standard_error": 0.084, "cells": 124, "mean_from_the_stack_with_no_layer": -0.617}, "r2SCAN": {"vacuum_step_hafnia_less_silica_eV": -0.407, "slab_gap_eV": 2.113, "highest_filled_state_shares": {"O": 0.43, "Si": 0.01, "Hf": 0.02, "Ag": 0.54, "Mo": 0.0}, "lowest_empty_state_shares": {"O": 0.38, "Si": 0.0, "Hf": 0.03, "Ag": 0.02, "Mo": 0.56}, "threshold_shift_V": -0.975, "largest_force_left_eV_per_angstrom": 0.225, "dopants": {"Ag": {"effective_coordination_number": 2.86, "oxygen_bond_angstrom": 2.286, "share_of_its_oxygens_on_Si": 0.42, "share_of_its_oxygens_on_Hf": 0.58}, "Mo": {"effective_coordination_number": 4.01, "oxygen_bond_angstrom": 1.787, "share_of_its_oxygens_on_Si": 0.22, "share_of_its_oxygens_on_Hf": 0.78}}, "Si_O_Si_bridges": 46, "oxygens_on_one_Si": 4, "O_O_bonds": 0}, "structure_from_the_learned_potentials": {"cell_angstrom": [10.5, 10.5, 29.0], "elements": "O O O O O O O O Si O Si O O O Si O Si O O Si O Si O O Si Si Si O O O Si O O O Si O Si O O O Si O O O O O O O O Si Si Si Si O Si O O O O Si O O Si O Si O Si O O O Si Si Hf O O Hf Hf O O O O Hf O O O O O Hf O Hf O O O O Hf O O Hf O Hf O Hf O O O O O O Hf O O O O Hf Hf Hf O Hf O O Hf O O O Hf O Hf O O O Hf Hf O O Hf O Hf O O O Hf O Hf O Ag O Ag Ag Mo O Ag Mo O O Ag O O O O Ag O", "tags": "00101010110110110010100000011110010101010110100010100010111100111010101121212222121221211112112121121212221122221211212211212212212211211112121111111111111111111", "positions_angstrom": [[5.346, 7.885, 5.384], [6.791, 5.822, 5.785], [8.774, 9.216, 9.629], [0.037, 2.566, 6.6], [10.403, 0.825, 12.272], [3.437, 4.273, 8.019], [10.244, 3.157, 13.715], [1.665, 0.792, 5.632], [4.225, 7.58, 11.261], [7.169, 0.622, 10.452], [1.586, 2.216, 6.394], [7.285, 5.125, 9.809], [3.318, 2.684, 12.382], [2.336, 8.826, 7.13], [8.27, 0.246, 9.292], [0.929, 5.582, 11.371], [7.77, 0.373, 6.233], [4.191, 5.452, 5.761], [8.045, 1.702, 12.703], [1.474, 7.513, 7.607], [6.028, 0.22, 12.937], [8.383, 5.905, 6.054], [7.542, 0.557, 7.828], [5.347, 9.317, 7.581], [9.937, 8.491, 5.844], [5.214, 8.133, 8.695], [2.143, 9.734, 5.769], [1.77, 3.744, 9.669], [5.317, 6.341, 11.137], [4.07, 8.294, 9.799], [0.172, 1.497, 10.817], [5.153, 6.782, 7.78], [8.458, 3.424, 7.92], [3.862, 0.209, 11.526], [2.932, 2.97, 8.834], [4.852, 8.488, 12.416], [5.375, 6.476, 6.183], [8.112, 7.089, 11.307], [8.534, 5.994, 7.679], [2.653, 7.326, 11.644], [9.028, 3.075, 6.422], [8.324, 9.538, 12.183], [9.942, 5.005, 9.467], [8.937, 9.77, 5.934], [0.032, 8.098, 11.281], [9.098, 7.178, 5.308], [3.725, 9.862, 5.328], [1.899, 6.135, 6.827], [9.671, 1.071, 9.603], [8.52, 4.809, 8.79], [6.819, 6.55, 10.466], [2.922, 4.879, 6.588], [5.168, 9.394, 5.952], [10.449, 7.977, 7.299], [8.942, 8.49, 11.086], [0.84, 8.941, 5.065], [6.582, 7.846, 9.504], [10.307, 3.068, 11.122], [1.732, 1.256, 10.558], [3.224, 1.645, 11.18], [6.382, 10.398, 5.519], [2.355, 1.893, 7.781], [1.244, 7.113, 10.817], [3.964, 2.276, 9.839], [7.361, 0.362, 12.057], [8.192, 1.866, 5.725], [4.551, 10.045, 12.832], [2.261, 3.598, 5.796], [1.528, 7.217, 9.224], [8.988, 4.465, 5.57], [0.512, 4.327, 10.424], [9.533, 1.696, 13.334], [3.891, 2.392, 23.51], [3.89, 4.218, 19.617], [2.602, 4.145, 23.88], [5.371, 7.538, 18.324], [1.226, 4.144, 22.41], [0.104, 9.394, 22.113], [7.883, 5.887, 21.919], [7.878, 9.389, 21.918], [1.784, 3.64, 15.424], [3.888, 9.392, 23.51], [5.844, 7.493, 16.336], [5.357, 5.893, 22.112], [5.042, 7.642, 23.931], [6.614, 4.096, 20.235], [2.63, 9.392, 21.927], [2.532, 5.463, 16.246], [1.373, 5.344, 18.017], [5.532, 5.829, 15.34], [3.738, 6.059, 14.648], [7.848, 7.641, 23.871], [6.789, 0.838, 20.273], [1.516, 7.618, 20.254], [1.225, 7.645, 22.412], [4.02, 7.524, 19.947], [2.597, 0.642, 23.881], [2.63, 5.997, 19.684], [1.506, 0.628, 20.26], [3.894, 5.892, 23.508], [6.562, 5.112, 13.849], [6.477, 4.144, 22.405], [4.738, 4.353, 16.446], [10.288, 7.645, 23.935], [5.044, 4.143, 23.932], [2.6, 7.645, 23.883], [0.991, 1.147, 16.41], [1.254, 6.612, 15.356], [9.136, 9.392, 23.502], [2.634, 5.896, 21.926], [0.106, 2.394, 22.114], [5.352, 9.394, 22.115], [3.655, 6.414, 17.772], [9.138, 2.393, 23.503], [5.545, 0.59, 18.752], [2.982, 2.31, 19.858], [5.04, 0.643, 23.934], [5.366, 3.879, 18.278], [7.846, 0.645, 23.867], [10.287, 0.643, 23.931], [2.921, 9.245, 19.86], [4.29, 2.088, 18.238], [7.849, 4.146, 23.88], [6.618, 7.536, 20.096], [6.47, 0.644, 22.402], [7.88, 2.401, 21.919], [0.527, 0.552, 18.469], [0.109, 5.895, 22.118], [10.291, 4.142, 23.933], [1.438, 4.158, 20.326], [1.223, 0.644, 22.41], [9.138, 5.891, 23.505], [1.607, 2.36, 18.416], [9.905, 3.495, 16.716], [6.472, 7.644, 22.401], [6.77, 2.357, 18.18], [0.248, 3.848, 18.74], [4.071, 0.534, 20.163], [9.613, 1.978, 18.915], [2.632, 2.39, 21.928], [7.704, 5.888, 19.789], [5.354, 2.394, 22.114], [7.936, 2.492, 19.834], [9.087, 4.377, 19.66], [3.943, 9.689, 16.148], [3.612, 10.095, 14.11], [1.29, 8.166, 16.734], [8.54, 4.532, 13.688], [8.718, 8.976, 18.444], [8.947, 7.201, 18.658], [2.397, 8.195, 14.211], [0.332, 2.547, 15.588], [1.787, 9.531, 18.228], [9.615, 1.154, 14.841], [5.153, 3.721, 12.948], [9.696, 9.59, 17.13], [6.457, 5.665, 18.2], [4.459, 9.412, 18.22], [9.517, 9.911, 19.67], [2.484, 4.695, 13.124], [7.018, 9.491, 18.148]]}, "structure_after_r2SCAN": {"cell_angstrom": [10.5, 10.5, 29.0], "elements": "O O O O O O O O Si O Si O O O Si O Si O O Si O Si O O Si Si Si O O O Si O O O Si O Si O O O Si O O O O O O O O Si Si Si Si O Si O O O O Si O O Si O Si O Si O O O Si Si Hf O O Hf Hf O O O O Hf O O O O O Hf O Hf O O O O Hf O O Hf O Hf O Hf O O O O O O Hf O O O O Hf Hf Hf O Hf O O Hf O O O Hf O Hf O O O Hf Hf O O Hf O Hf O O O Hf O Hf O Ag O Ag Ag Mo O Ag Mo O O Ag O O O O Ag O", "tags": "00101010110110110010100000011110010101010110100010100010111100111010101121212222121221211112112121121212221122221211212211212212212211211112121111111111111111111", "positions_angstrom": [[5.346, 7.885, 5.384], [6.791, 5.822, 5.785], [8.785, 9.23, 9.625], [0.037, 2.566, 6.6], [10.432, 0.695, 12.199], [3.437, 4.273, 8.019], [10.211, 2.779, 14.043], [1.665, 0.792, 5.632], [4.21, 7.588, 11.228], [7.159, 0.596, 10.493], [1.586, 2.216, 6.394], [7.234, 5.119, 9.748], [2.979, 2.903, 12.369], [2.336, 8.826, 7.13], [8.252, 0.257, 9.312], [0.978, 5.555, 11.357], [7.77, 0.373, 6.233], [4.191, 5.452, 5.761], [8.1, 1.545, 12.804], [1.474, 7.513, 7.607], [6.017, 0.17, 12.993], [8.383, 5.905, 6.054], [7.542, 0.557, 7.828], [5.347, 9.317, 7.581], [9.937, 8.491, 5.844], [5.214, 8.133, 8.695], [2.143, 9.734, 5.769], [1.67, 3.715, 9.553], [5.3, 6.345, 11.111], [4.049, 8.306, 9.768], [0.162, 1.49, 10.811], [5.153, 6.782, 7.78], [8.458, 3.424, 7.92], [3.718, 0.37, 11.893], [2.932, 2.97, 8.834], [4.857, 8.53, 12.325], [5.375, 6.476, 6.183], [8.112, 7.045, 11.249], [8.534, 5.994, 7.679], [2.653, 7.339, 11.642], [9.028, 3.075, 6.422], [8.292, 9.451, 12.181], [9.886, 4.979, 9.554], [8.937, 9.77, 5.934], [0.022, 8.051, 11.256], [9.098, 7.178, 5.308], [3.725, 9.862, 5.328], [1.899, 6.135, 6.827], [9.629, 1.128, 9.602], [8.52, 4.809, 8.79], [6.799, 6.535, 10.432], [2.922, 4.879, 6.588], [5.168, 9.394, 5.952], [10.449, 7.977, 7.299], [8.938, 8.45, 11.063], [0.84, 8.941, 5.065], [6.578, 7.859, 9.5], [10.37, 3.052, 11.238], [1.715, 1.24, 10.521], [3.106, 1.733, 11.287], [6.382, 10.398, 5.519], [2.355, 1.893, 7.781], [1.254, 7.086, 10.814], [3.904, 2.313, 9.937], [7.337, 0.283, 12.097], [8.192, 1.866, 5.725], [4.53, 9.991, 12.995], [2.261, 3.598, 5.796], [1.535, 7.2, 9.216], [8.988, 4.465, 5.57], [0.512, 4.298, 10.449], [9.598, 1.397, 13.391], [3.618, 1.528, 23.851], [3.634, 3.36, 20.038], [2.329, 3.281, 24.221], [5.107, 6.778, 18.82], [0.953, 3.28, 22.751], [-0.169, 8.531, 22.455], [7.61, 5.024, 22.26], [7.605, 8.525, 22.26], [1.789, 2.696, 15.802], [3.615, 8.528, 23.852], [5.666, 6.926, 16.843], [5.084, 5.029, 22.453], [4.769, 6.778, 24.272], [6.358, 3.27, 20.546], [2.357, 8.529, 22.268], [2.488, 4.551, 16.632], [1.213, 4.473, 18.326], [5.542, 5.092, 16.114], [3.803, 5.461, 15.298], [7.575, 6.777, 24.213], [6.521, 0.006, 20.627], [1.225, 6.749, 20.578], [0.952, 6.781, 22.753], [3.727, 6.728, 20.368], [2.324, -0.221, 24.223], [2.374, 5.15, 20.053], [1.228, -0.264, 20.569], [3.621, 5.028, 23.849], [6.449, 4.612, 14.476], [6.204, 3.28, 22.746], [4.46, 3.483, 16.844], [10.016, 6.781, 24.276], [4.771, 3.279, 24.274], [2.327, 6.781, 24.224], [0.67, 0.284, 16.734], [1.23, 5.634, 15.559], [8.864, 8.528, 23.844], [2.361, 5.032, 22.268], [-0.167, 1.531, 22.455], [5.08, 8.531, 22.456], [3.517, 5.534, 18.218], [8.865, 1.53, 23.845], [5.255, -0.249, 19.135], [2.694, 1.46, 20.209], [4.767, -0.22, 24.276], [5.092, 3.024, 18.689], [7.574, -0.219, 24.209], [10.014, -0.22, 24.273], [2.592, 8.422, 20.177], [4.018, 1.265, 18.616], [7.576, 3.282, 24.222], [6.354, 6.621, 20.478], [6.197, -0.22, 22.744], [7.607, 1.538, 22.261], [0.246, -0.327, 18.76], [-0.164, 5.032, 22.46], [10.018, 3.278, 24.275], [1.151, 3.293, 20.648], [0.95, -0.22, 22.751], [8.865, 5.028, 23.847], [1.344, 1.485, 18.746], [9.774, 2.677, 16.965], [6.199, 6.78, 22.743], [6.506, 1.518, 18.54], [0.017, 2.994, 19.017], [3.787, -0.305, 20.535], [9.35, 1.124, 19.212], [2.359, 1.526, 22.269], [7.476, 5.014, 20.102], [5.081, 1.531, 22.455], [7.692, 1.635, 20.164], [8.84, 3.519, 19.944], [4.358, 8.75, 16.22], [3.789, 9.731, 14.373], [1.276, 7.338, 16.819], [8.4, 3.986, 14.273], [8.456, 8.125, 18.777], [8.673, 6.341, 18.982], [2.842, 7.35, 14.399], [0.264, 1.746, 15.862], [1.49, 8.632, 18.489], [9.746, 0.517, 14.738], [4.774, 3.7, 13.326], [9.371, 8.77, 17.436], [6.247, 4.823, 18.401], [4.175, 8.586, 18.595], [9.296, 9.033, 19.998], [1.733, 4.457, 13.598], [6.75, 8.675, 18.616]]}, "run_times": ["melt and quench of 2 cells with the learned potential PET-MAD, 64 runs (161 atoms): 1,907 to 6,423 s each on 4 vCPUs (AMD EPYC, Intel Xeon).", "r²SCAN relaxation, 124 runs (161 atoms): 119 to 1,151 s each on 16 vCPUs (AMD EPYC, Intel Xeon).", "HSE06 single point, 4 runs (161 atoms): 482 to 932 s each on 16 vCPUs (AMD EPYC, Intel Xeon)."]}